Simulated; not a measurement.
{"formula": "Cs2AgAsBr6", "space_group": "Fm-3m", "property": "band gap", "method": {"name": "HSE06, without phonons or spin–orbit coupling, but for the values that name the coupling", "program": "dft", "known_error": "In our tests on 80 compounds of Cu or Ag, HSE06 missed the measured gap by 0.35 eV on average, and was usually too narrow."}, "notes": ["HSE06's band edges were sought on its k-mesh, at points where the ground state's bands lie at or near their edges, and where its own levels pointed to a narrower gap. So a place that symmetry doesn't fix is usually taken from those bands, and is only rough.", "Coordinates of k are in the reciprocal axes of the conventional cell."], "values": {"band_gap_eV": 1.39, "gap_type": "indirect", "valence_top_at": "X", "conduction_bottom_at": "L", "least_direct_gap_eV": 2.63, "least_direct_gap_at": "near k = (0.71, 0.38, 0.38)", "band_gap_with_spin_orbit_eV": 1.37}, "structure": {"cell": {"a": 10.862}, "sites": [["Cs", "8c", 0.25, 0.25, 0.25], ["Ag", "4a", 0, 0, 0], ["As", "4b", 0.5, 0.5, 0.5], ["Br", "24e", 0.2558, 0, 0]], "relaxed_in": "r²SCAN+rVV10", "starting_structure": "a calculated one from the Materials Project"}, "ground_state": {"method": "r²SCAN+rVV10", "program": "dft", "energy_above_hull_meV_per_atom": 1, "band_gap_eV": 0.91, "magnetic_order": "none"}, "notes_on_the_results": {"notes": ["The gap with spin–orbit coupling is HSE06's, less the 0.02 eV that the coupling takes from the gap in r²SCAN on this structure."]}, "run_times": {"this_property": ["HSE06 single point with band energies (10 atoms, 4×4×4 k-mesh, bands at 1 k-point): 17 s on 16 vCPUs (AMD EPYC).", "r²SCAN single point, 2 runs (10 atoms): 5 s (3×3×3 k-mesh) and 7 s (5×5×5 k-mesh) on 4 vCPUs (Intel Xeon).", "r²SCAN single point with band energies, 2 runs (10 atoms, 3×3×3 k-mesh): 9 s (bands at 17 k-points) and 12 s (bands at 22 k-points) on 4 vCPUs.", "r²SCAN+SOC single point with band energies (10 atoms, 3×3×3 k-mesh, with a search for the band edges over many further k-points): 8 s on 16 vCPUs (AMD EPYC).", "Together these used 8.9 vCPU-minutes.", "Of these, the runs added for a study of the band edges with spin–orbit coupling (methods run: r²SCAN, r²SCAN+SOC) used 4.3 vCPU-minutes.", "A calculation may also rest on runs that weren't added for it."]}}